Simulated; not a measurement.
{"material": "amorphous C₆₀H₄₀ at 2.467 g/cm³", "nominal_atomic_percent": {"C": 60.0, "H": 40.0}, "how_its_cells_were_made": "Learned potentials (NEPs) cooled 6 melts of about 140 atoms (starting temperature 4000 K) at 8.8 to 35 K/ps, at the stated density. Of several coolings of each, the amorphous one of lowest energy was annealed by the learned potential PET-MAD. The amorphous ones were 6 from NEP89. VASP, in r²SCAN+rVV10 without spin, then relaxed each glass's atoms at 0 K. Springs hindered gas molecules from forming while it was hot. The density is an input. So fast a quench leaves far more dangling bonds than a real film has, and the composition may really crystallise or unmix.", "cell": "Number 3 of 6. One cell's values scatter about the glass's.", "atoms_in_the_cell": {"C": 84, "H": 56}, "structure": {"method": "A learned potential's quench, last relaxed in r²SCAN+rVV10 by our DFT code.", "cubic_cell_side_angstrom": 8.951, "positions_angstrom": {"C": [[8.84, 4.53, 0.26], [2.01, 2.29, 8.36], [2.78, 7.47, 8.43], [1.84, 5.0, 4.24], [1.37, 4.42, 0.5], [0.54, 6.32, 7.61], [4.7, 0.04, 1.9], [3.88, 2.29, 5.46], [3.47, 4.26, 8.6], [4.68, 5.27, 3.06], [7.09, 6.63, 4.52], [7.57, 2.2, 4.26], [1.88, 7.76, 3.24], [7.93, 8.8, 3.94], [6.94, 5.0, 2.0], [1.41, 8.34, 6.58], [4.25, 1.97, 0.44], [3.52, 3.54, 5.09], [4.84, 5.97, 7.54], [1.41, 0.34, 3.19], [8.4, 2.02, 3.0], [3.32, 1.13, 4.82], [4.15, 4.48, 5.87], [1.87, 1.24, 4.35], [6.11, 1.72, 6.84], [6.3, 7.03, 5.85], [7.68, 0.84, 8.38], [1.46, 2.68, 4.18], [2.21, 7.41, 5.74], [6.34, 6.1, 7.12], [5.66, 4.37, 2.36], [0.16, 3.32, 6.91], [6.52, 8.29, 6.51], [1.48, 2.33, 1.86], [0.5, 6.86, 3.25], [6.56, 8.59, 3.28], [1.89, 0.84, 8.55], [0.27, 7.72, 7.31], [4.97, 3.77, 6.83], [7.73, 2.55, 1.77], [2.51, 3.7, 4.07], [8.83, 0.52, 2.96], [6.34, 7.07, 3.2], [3.23, 2.92, 0.08], [6.42, 1.56, 8.28], [4.32, 7.51, 1.95], [2.76, 7.28, 2.02], [8.43, 7.39, 4.33], [2.68, 6.39, 6.47], [0.68, 2.89, 2.96], [1.57, 2.86, 7.07], [0.18, 4.29, 2.72], [2.44, 8.76, 7.6], [5.72, 2.06, 0.38], [7.21, 5.17, 4.7], [5.58, 2.9, 2.74], [1.8, 3.03, 0.68], [6.16, 0.45, 2.06], [6.92, 6.39, 1.99], [3.89, 0.77, 0.92], [0.74, 5.35, 3.33], [4.76, 7.06, 5.57], [6.5, 0.61, 5.91], [2.08, 6.24, 7.82], [7.07, 6.12, 8.49], [4.76, 4.57, 8.07], [6.11, 2.54, 4.08], [4.04, 5.88, 6.25], [4.31, 7.14, 8.41], [2.38, 5.01, 8.56], [4.92, 6.81, 0.77], [2.22, 7.88, 0.82], [8.58, 5.95, 8.75], [8.37, 3.59, 8.16], [1.86, 1.06, 2.0], [8.08, 4.13, 1.62], [4.87, 6.79, 3.14], [6.31, 2.03, 1.74], [6.48, 6.94, 0.65], [7.7, 0.89, 5.04], [4.72, 2.3, 6.67], [2.47, 0.4, 0.88], [2.78, 7.55, 4.41], [4.11, 7.28, 4.3]], "H": [[2.6, 5.76, 4.17], [8.56, 0.94, 5.69], [8.26, 7.87, 6.81], [4.25, 0.41, 2.82], [5.52, 4.28, 8.78], [6.26, 4.8, 5.03], [8.81, 6.62, 0.62], [2.21, 3.69, 6.81], [5.84, 3.27, 4.79], [7.33, 3.78, 7.94], [8.0, 3.01, 4.83], [4.12, 1.86, 7.45], [4.52, 2.65, 2.72], [6.77, 0.09, 1.26], [8.38, 1.12, 7.61], [0.83, 0.67, 8.65], [0.04, 7.06, 2.29], [4.69, 5.77, 0.93], [3.46, 0.28, 5.45], [3.72, 5.07, 2.63], [6.02, 3.88, 6.57], [4.42, 7.86, 6.22], [7.44, 8.77, 8.15], [5.64, 0.54, 5.25], [5.8, 8.82, 4.01], [6.75, 5.14, 8.81], [2.94, 3.6, 3.07], [0.02, 7.38, 5.26], [6.66, 5.15, 6.76], [0.14, 4.15, 6.22], [4.64, 4.92, 4.08], [2.63, 6.2, 2.0], [3.35, 0.18, 7.14], [4.75, 8.08, 8.08], [1.27, 0.95, 5.16], [8.65, 0.09, 1.98], [0.17, 8.2, 8.26], [1.5, 5.07, 5.27], [5.26, 4.29, 1.34], [1.79, 2.09, 6.35], [1.14, 7.75, 0.79], [8.18, 0.79, 0.38], [7.47, 4.64, 3.82], [0.83, 2.96, 5.0], [0.32, 5.71, 6.74], [3.92, 0.92, 3.94], [6.11, 8.27, 7.49], [8.54, 2.54, 6.43], [1.0, 0.24, 6.12], [8.34, 2.11, 1.01], [6.72, 7.96, 0.44], [5.54, 1.67, 4.32], [1.54, 4.96, 1.43], [6.8, 2.51, 6.56], [8.38, 2.64, 8.63], [7.96, 4.95, 5.44]]}}, "density": {"method": "It's an input.", "g_per_cm3": 2.47}, "pressure": {"method": "The static pressure at that density, in r²SCAN+rVV10 by our DFT code.", "known_error": "It was within 1.5 GPa of VASP's in 19 films. It depends on the quench, and isn't a prediction of a deposited film's stress.", "caution": "Some of these results are doubtful; see the notes after them.", "gpa": 25.9, "notes_on_the_results": {"caution": ["At this density the quenched network is strongly compressed, so the values below aren't those of a film that is free of stress."]}}, "thermal_conductivity": {"method": "Calculated by the harmonic theory of Allen and Feldman, in r²SCAN+rVV10 without spin, by our plane-wave PAW DFT code. That relaxed the cell's atoms again at its volume, to 0.003 eV/Å, and found its force constants by perturbation theory, at 500 eV and the k-point (¼, ¼, ¼). They were interpolated to 4×4×4 wavevectors. The long-ranged forces of the Born charges are left out in this cell, where the filled and empty levels at that k-point, which may be a defect's, lie within 0.5 eV, and the levels there are smeared by 0.05 eV. A mode's diffusivity sums its couplings to the others by the heat flux, and we gave that sum's delta function a Gaussian's standard deviation of 2.7 meV, which is four spacings of the lower half of the modes. The modes have Bose–Einstein statistics, and the structure is frozen at every temperature. Anharmonicity, the long free paths of sound waves, any electrons' heat and a film's interfaces are left out.", "known_error": "It failed its check, and can read far too low. For 17 films of silicon nitride, silicon and carbon at room temperature, it gave a median 0.7 of the measured value, and 0.4 to 1.0 for eight in ten. It told them apart no better than one constant does. Hydrogenated silicon came out at a third of the measured value, and a bulk diamond-like carbon at under a tenth. Three carbon films read 0.8 to 1.5 at room temperature, and 0.4 to 0.9 at 100 K.", "cautions": ["Some of these results are doubtful; see the notes after them."], "at_300_k_w_per_m_k": 1.56, "along_x_y_and_z_at_300_k_w_per_m_k": [1.45, 1.69, 1.55], "by_temperature_w_per_m_k": {"100 K": 0.403, "150 K": 0.729, "200 K": 1.04, "250 K": 1.32, "300 K": 1.56, "400 K": 1.94, "500 K": 2.21, "600 K": 2.4}, "notes_on_the_results": {"cautions": ["In this cell, halving or doubling the Gaussian changes the value at 300 K by 12%.", "In this cell, halving or doubling the Gaussian changes the value at 100 K by 35%."]}}, "run_times": ["r²SCAN+rVV10 relaxation, perturbation theory and Allen–Feldman sums in our DFT code (140 atoms): 438 s on 16 vCPUs (AMD EPYC)."]}